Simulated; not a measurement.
{"formula": "Sc2Ir2O7", "space_group": "Fd-3m", "property": "magnetic ground state among collinear orders", "method": {"name": "r²SCAN", "program": "The DFT code, and the DFT code for spin–orbit coupling, in r²SCAN's locally collinear form", "known_error": "On oxides and halides that come out as metals without a U in our tests, it told rightly whether a magnet has a net moment or is an antiferromagnet in 25 of 44, and gave moments to 32 of 38 that have no magnetic order. Its competing phases and elements may have used any of our builds. Put on one zero, their energies agreed within 0.13 meV per atom in nine of ten, but about one magnetic run in fifty ended in another state."}, "notes": ["The moments are spins alone, and a site's is that within a sphere whose radius is about 0.4 of its atom's shortest bond. That holds only a third to three quarters of a 4d or 5d ion's spin.", "A label such as O2 counts that element's sites, in the structure's order.", "The values with spin–orbit coupling rest on a further run, with no atom moved and the spins started along c. All the others leave it out.", "Without a U, r²SCAN can turn an insulating oxide or halide with moments into a metal.", "The magnetic orders were compared without spin–orbit coupling, which is strong on Ir, and can change which is lowest.", "r²SCAN can give a metal moments that are too large, or that the real one lacks, and can choose the wrong order."], "caution": "Some of these results are doubtful; see the notes after them.", "values": {"magnetic_order": "ferromagnetic", "kind_of_order_is_decided_in_this_method": true, "net_moment_μB_per_formula_unit": 2.0, "magnetisation_T": 0.19, "site_moments_μB": {"Ir": 0.49, "O2": 0.09}, "spin_polarisation_at_fermi_level_percent": -98, "whole_band_gap_of_the_insulating_spin_eV": 2.4, "with_spin_orbit": {"sizes_of_spin_moments_μB": {"Ir": 0.38}, "net_spin_moment_μB_per_formula_unit": 1.53}, "without_it_on_the_same_k_points": {"sizes_of_spin_moments_μB": {"Ir": 0.49}, "net_spin_moment_μB_per_formula_unit": 2.0}, "list_of_orders": [{"order": "parallel spins", "energy_meV_per_magnetic_atom": 0}, {"order": "spins opposed in none of the Ir–Ir pairs at 3.48 Å and half at 6.04 Å (0.5 μB on only 3/4 of the Ir)", "energy_meV_per_magnetic_atom": 9.4}, {"order": "spins opposed in 1/3 of the Ir–Ir pairs at 3.48 Å and 2/3 at 6.04 Å", "energy_meV_per_magnetic_atom": 18.2}, {"order": "spins opposed in 2/3 of the Ir–Ir pairs at 3.48 Å and 1/3 at 6.04 Å (0.3 μB on Ir)", "energy_meV_per_magnetic_atom": 39}]}, "structure": {"origin_choice": 2, "cell": {"a": 9.855}, "sites": [["Sc", "16c", 0, 0, 0], ["Ir", "16d", 0.5, 0.5, 0.5], ["O", "8a", 0.125, 0.125, 0.125], ["O", "48f", 0.4046, 0.125, 0.125]], "relaxed_in": "r²SCAN", "starting_structure": "a calculated one from the Alexandria database"}, "ground_state": {"method": "r²SCAN", "program": "The DFT code, and the DFT code for spin–orbit coupling, in r²SCAN's locally collinear form", "energy_above_hull_meV_per_atom": 87}, "notes_on_the_results": {"notes": ["By their coarse meshes of k-points, the list's energies can be several meV off.", "The polarisation is averaged over about 0.1 eV, and is negative since it favours the minority spin.", "This is the lowest state found from six collinear starts. The list's distances and energies, per Ir, are from rougher runs with fewer k-points, on the structure relaxed from parallel spins. With the two compared states relaxed and with the full k-points, the best other state lies 6.8 meV per Ir higher. The list leaves out further states, from +48 up.", "The Ir ions lie on a symmetry axis and, by a rough count from the net moment, may have their d level partly filled, and no run started from a Jahn–Teller distortion that alternates from ion to ion. So r²SCAN could have missed a gap that needs such a distortion, or an order of the orbitals or charges.", "It is a half-metal, with its gap in the majority spin.", "Spin–orbit coupling takes the ground state's density of states at the Fermi level from 0.23 to 0.29 per eV per atom.", "The run with the coupling was started afresh, and also from larger moments. The starts ended within 0.1 meV per atom of each other, and the first is given.", "With spin–orbit coupling, Ir's spin density can point many ways within each atom, and r²SCAN has no unique form for that. The run with it takes the locally collinear form, which follows the spin's direction at each point. The gap and Ir's spin can depend strongly on that choice, and on the code. The projected form, which is the DFT code's default and takes only the spin along one axis, tends to give narrower gaps, and the multicollinear form wider ones. None is known to be the most accurate.", "The integral of the spin density's size, whatever its direction, is 1.63 μB per formula unit with the coupling and 2.05 without it."]}}